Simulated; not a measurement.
{"material": "4 layers of WSe₂, stacked as AbA BcB CaC BcB", "series": ["4 layers of WSe₂: the stacking changes"], "method": "Plane-wave PAW DFT in VASP, with static nuclei and a dipole correction, for a free-standing stack. It's relaxed in r²SCAN+rVV10 at 380 eV and 12×12 k-points, and again in each of rev-vdW-DF2, optB86b-vdW and LDA, on that method's own lattice. The lattice is the lone layer's. HSE06-D3(BJ) gives single points on the r²SCAN+rVV10 structures, at 350 eV and 6×6 k-points. Levels are generalised Kohn–Sham ones, on the mesh and the lines of symmetry, or for HSE06 on its mesh and at the main method's edges and valleys. Spin–orbit coupling is left out unless it's named, and starts with spin were tried in r²SCAN+rVV10. Each layer's type of structure is assumed, and it may never have been made in that form. The stacking is chosen, and keeps its threefold symmetry. It needn't be the lowest. The FFT grids are set by hand, so that compared runs share them, and VASP warns wherever one is under its accurate size.", "definitions": "A stacking's letters are its planes' sites from the bottom, with capitals for the anions and a space between layers. Two layers are parallel if the sites run the same way from the first plane of each to its second. The binding energy is against the layers alone on the same lattice, per area of one interface, and a spacing is between the facing planes of atoms. The potential's step is the electrostatic potential in the vacuum above less that below, and so is positive where the dipole points up. An electron's vacuum level is that much higher below than above. The polarisation is the dipole per area, which is ε₀ times the step. The moved electrons are those that cross the middle of a gap as the layers are put together.", "known_errors": ["Against measurements, r²SCAN+rVV10's mean absolute error, as a share of their mean, is 16% for the steps of BN's and four dichalcogenides' parallel stacks of 2 to 6 layers (chiefly Wang et al., arXiv:2108.07659, and Cao et al., arXiv:2407.20303; 14 values, mostly too low; 18% in changes between like cases, with 13 of 16 the right way; mark met); 0.3% for hexagonal layers' lattice constants, against their bulk crystals' (11 values, mostly too high; 2.2% in changes between like cases, with 53 of 53 the right way; mark met); 1.6% for the distances between layers' middles, against their bulk crystals' (13 values, mostly too high; 3.4% in changes between like cases, with 67 of 67 the right way; mark met). The marks are our own, and were set beforehand.", "r²SCAN+rVV10's steps are 10% off measured ones in bilayers and 20% in thicker stacks, for BN and dichalcogenides. It puts MoS₂'s above those of WS₂, MoSe₂ and WSe₂, where the one study of all four puts it lowest.", "The LDA has no long-range dispersion. Its binding energies in an early sample of bilayers differ from r²SCAN+rVV10's by 34% (144 cases, mostly below, and 50% at worst).", "Band edges and gaps weren't checked against measurements. These methods' gaps, HSE06's included, are usually under a free layer's quasiparticle gap."], "layers": [{"layer": "WSe₂", "structure": "trigonal prismatic (H)", "r²SCAN+rVV10": {"own_lattice_constant_A": 3.303, "strain_percent": 0.0, "size_of_its_own_step_V": 0.0}}], "each_layer_against_the_one_below": ["parallel", "parallel", "parallel"], "lattice_constant_A": {"r²SCAN+rVV10": 3.303, "rev-vdW-DF2": 3.299, "optB86b-vdW": 3.297, "LDA": 3.252}, "binding_energy_meV_per_A2": {"r²SCAN+rVV10": 21.82, "LDA": 12.47}, "spacings_from_the_bottom_A": {"r²SCAN+rVV10": [3.281, 3.274, 3.279], "rev-vdW-DF2": [3.182, 3.182, 3.182], "optB86b-vdW": [3.198, 3.198, 3.198], "LDA": [3.079, 3.086, 3.079]}, "potential's_step_mV": {"r²SCAN+rVV10": -48.3, "rev-vdW-DF2": -53.6, "optB86b-vdW": -50.7, "LDA": -65.6, "HSE06-D3(BJ)": -45.5}, "methods_agree_on_its_sign": "yes", "polarisation_pC_per_m": {"r²SCAN+rVV10": -0.428, "rev-vdW-DF2": -0.475, "optB86b-vdW": -0.449, "LDA": -0.581, "HSE06-D3(BJ)": -0.403}, "rise_of_the_mean_potential_at_the_atoms_from_each_layer_to_the_next_mV": {"r²SCAN+rVV10": [-39.9, -47.0, 38.7], "rev-vdW-DF2": [-42.9, -51.7, 41.0], "rev-vdW-DF2 with spin–orbit coupling": [-42.6, -51.0, 40.4], "optB86b-vdW": [-40.9, -48.8, 39.1], "LDA": [-52.0, -62.8, 49.2], "HSE06": [-37.0, -44.3, 35.8]}, "electrons_moved_up_across_each_gap_1e12_per_cm2": {"r²SCAN+rVV10": [1.33, 1.44, -1.35]}, "gap_eV": {"r²SCAN+rVV10": 1.29, "rev-vdW-DF2": 1.091, "rev-vdW-DF2 with spin–orbit coupling": 0.938, "optB86b-vdW": 1.119, "LDA": 1.012, "HSE06": 1.687}, "valence_and_conduction_edges_against_the_vacuum_above_eV": {"r²SCAN+rVV10": [-5.067, -3.778], "rev-vdW-DF2": [-5.079, -3.988], "rev-vdW-DF2 with spin–orbit coupling": [-5.025, -4.088], "optB86b-vdW": [-5.046, -3.926], "LDA": [-5.053, -4.041], "HSE06": [-5.245, -3.558]}, "their_places": {"r²SCAN+rVV10": ["Γ, with 6%, 34%, 48% and 12% on the layers from the bottom", "0.53 of the way from Γ to K, with 26%, 39%, 24% and 11% on the layers from the bottom"], "rev-vdW-DF2 with spin–orbit coupling": ["Γ, with 5%, 33%, 49% and 13% on the layers from the bottom", "0.56 of the way from Γ to K, with 28%, 38%, 23% and 11% on the layers from the bottom"], "HSE06": ["Γ, with 6%, 35%, 47% and 12% on the layers from the bottom", "0.53 of the way from Γ to K, with 24%, 38%, 26% and 12% on the layers from the bottom"]}, "r²SCAN+rVV10_structure": {"cell_A": [[2.8606, -1.6516, 0.0], [2.8606, 1.6516, 0.0], [0.0, 0.0, 37.0]], "fractional_positions": {"Se": "0.0000 0.0000 0.1868; 0.0000 0.0000 0.2770; 0.3333 0.3333 0.3656; 0.3333 0.3333 0.4558; 0.6667 0.6667 0.5443; 0.6667 0.6667 0.6344; 0.3333 0.3333 0.7230; 0.3333 0.3333 0.8132", "W": "0.3333 0.3333 0.2319; 0.6667 0.6667 0.4107; 0.0000 0.0000 0.5893; 0.6667 0.6667 0.7681"}}, "run_times": ["r²SCAN+rVV10 relaxation in VASP, 3 runs (3 atoms): 64 to 145 s each on 8 vCPUs (AMD EPYC).", "r²SCAN+rVV10 relaxation in VASP (12 atoms): 403 s on 16 vCPUs (Intel Xeon).", "r²SCAN+rVV10 single point and bands in VASP (12 atoms): 211 s on 32 vCPUs (AMD EPYC).", "rev-vdW-DF2 relaxation in VASP, 3 runs (3 to 12 atoms): 63 to 280 s each on 8 vCPUs (AMD EPYC, Intel Xeon).", "rev-vdW-DF2 single point and bands in VASP (12 atoms): 139 s on 16 vCPUs (AMD EPYC).", "rev-vdW-DF2 single point and bands with spin–orbit coupling in VASP (12 atoms): 605 s on 32 vCPUs (AMD EPYC).", "optB86b-vdW relaxation in VASP, 3 runs (3 to 12 atoms): 81 to 257 s each on 8 vCPUs (AMD EPYC, Intel Xeon).", "optB86b-vdW single point and bands in VASP (12 atoms): 175 s on 16 vCPUs (AMD EPYC).", "LDA relaxation in VASP, 3 runs (3 to 12 atoms): 29 to 441 s each on 8 vCPUs (AMD EPYC).", "LDA single point and bands in VASP (12 atoms): 131 s on 16 vCPUs (AMD EPYC).", "r²SCAN+rVV10 single points with spin in VASP (12 atoms): 791 s on 16 vCPUs (AMD EPYC).", "r²SCAN+rVV10 single points of the layers, together and alone, in VASP (12 atoms): 347 s on 16 vCPUs (AMD EPYC).", "HSE06-D3(BJ) single point in VASP (12 atoms): 990 s on 32 vCPUs (Intel Xeon)."]}